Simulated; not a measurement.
{"material": "CuPd(110) on Si-ended CoSi(111) (FeSi structure)", "family": "metal films on ceramics with which they would react", "design": {"metal": "CuPd(110)", "substrate": "CoSi(111):Si"}, "interface": "CuPd(110) on Si-ended CoSi(111) (FeSi structure)", "metal_structure": "caesium chloride", "model": "A clean film on a clean face, at 0 K. It is strained to a common cell with at least six of its atoms to a layer, and never to a smaller one or a multiple of that, even where the two lattices match, so it usually meets the face at many different sites. The work of adhesion is the work to part them, or twice the metal's surface energy if that is less. The contact angle follows from it by the Young–Dupré equation.", "method": "r²SCAN+rVV10 with PAW at 450 eV, in the DFT code. The learned potential PET-MAD searched for the face's reconstruction and the film's placing, and DFT relaxed the lowest that it found, with the ceramic's lower half held and the film's outer layers rigid. There is no dipole correction. Each material's crystal and surface energy, and an insulator's band edges, were calculated once beforehand, and aren't among this design's timed runs.", "check_against_measurements": {"summary": "This method failed its check. On 45 pairs that would react, changes in the work of adhesion were 1.3 J/m² from those of liquid drops, mostly read at second hand, where 0.45 was allowed and predicting none gives 0.94. Under half of the large changes had the right sign. The drops' works were divided by 0.78, for temperature. A real drop lies on the products of its reaction, while this film lies on the unreacted crystal. The angle was not scored, and the height and any barrier are unchecked.", "properties": {}}, "warnings": ["This face's ending names its highest atoms, or an ionic crystal's highest cation, which needn't make up its whole outer plane.", "The film is perfectly ordered, and none of its elements is let gather at a face. Its contact angle is only formal."], "work_of_adhesion_J_per_m2": 3.61, "work_to_part_J_per_m2": 3.61, "work_to_part_before_sides_relax_J_per_m2": 4.3, "work_to_part_by_PET_MAD_J_per_m2": 3.03, "given_back_as_sides_relax_J_per_m2": {"film": 0.56, "ceramic": 0.13}, "contact_angle_degrees": 32, "metal_surface_energy_J_per_m2": 1.95, "ceramic_surface_energy_mean_of_both_faces_J_per_m2": 2.83, "first_layer_above_highest_ceramic_atom_angstrom": 1.28, "first_layer_to_nearest_ceramic_atom": {"Cu–Co": {"least_angstrom": 2.4, "mean_angstrom": 2.58, "film_atoms": 8, "film_atoms_near_the_least": 7, "near_means_within_angstrom": 0.35}, "Cu–Si": {"least_angstrom": 2.22, "mean_angstrom": 2.54, "film_atoms": 8, "film_atoms_near_the_least": 5, "near_means_within_angstrom": 0.35}, "Pd–Co": {"least_angstrom": 2.47, "mean_angstrom": 2.69, "film_atoms": 8, "film_atoms_near_the_least": 6, "near_means_within_angstrom": 0.35}, "Pd–Si": {"least_angstrom": 2.23, "mean_angstrom": 2.53, "film_atoms": 8, "film_atoms_near_the_least": 7, "near_means_within_angstrom": 0.35}}, "in_the_top_angstrom_of_a_cell_of_the_bare_face": "1 Si and 3 Co", "area_angstrom2": 99.5, "film_principal_strains": [0.0432, -0.0418], "angle_as_laid_between_film_shortest_in_plane_bond_and_face_shortest_repeat_degrees": 7.6, "k_mesh": [4, 2, 1], "crystals": ["CoSi is indexed in P213, with a = 4.376 Å, as DFT relaxed it. It started from the Crystallography Open Database's entry 1010036, which PET-MAD relaxed first.", "CuPd is indexed in Pm-3m, with a = 2.966 Å, as DFT relaxed it. It started from the Crystallography Open Database's entry 9008813, which PET-MAD relaxed first."], "structure_relaxed_by_PET_MAD": {"cell_angstrom": [[6.188, 0.0, 0.0], [-3.094, 16.077, 0.0], [0.0, 0.0, 28.402]], "elements": ["Co", "Co", "Co", "Si", "Si", "Si", "Si", "Si", "Si", "Si", "Si", "Si", "Co", "Co", "Co", "Co", "Co", "Co", "Co", "Co", "Co", "Si", "Si", "Si", "Co", "Co", "Co", "Si", "Si", "Si", "Si", "Si", "Si", "Si", "Si", "Si", "Co", "Co", "Co", "Co", "Co", "Co", "Co", "Co", "Co", "Si", "Si", "Si", "Co", "Co", "Co", "Si", "Si", "Si", "Si", "Si", "Si", "Si", "Si", "Si", "Co", "Co", "Co", "Co", "Co", "Co", "Co", "Co", "Co", "Si", "Si", "Si", "Co", "Co", "Co", "Si", "Si", "Si", "Si", "Si", "Si", "Si", "Si", "Si", "Co", "Co", "Co", "Co", "Co", "Co", "Co", "Co", "Co", "Si", "Si", "Si", "Pd", "Pd", "Pd", "Pd", "Pd", "Pd", "Pd", "Pd", "Cu", "Cu", "Cu", "Cu", "Cu", "Cu", "Cu", "Cu", "Pd", "Pd", "Pd", "Pd", "Pd", "Pd", "Pd", "Pd", "Cu", "Cu", "Cu", "Cu", "Cu", "Cu", "Cu", "Cu", "Pd", "Pd", "Pd", "Pd", "Pd", "Pd", "Pd", "Pd", "Cu", "Cu", "Cu", "Cu", "Cu", "Cu", "Cu", "Cu", "Pd", "Pd", "Pd", "Pd", "Pd", "Pd", "Pd", "Pd", "Cu", "Cu", "Cu", "Cu", "Cu", "Cu", "Cu", "Cu"], "positions_angstrom": [[-0.001, 14.29, 5.5], [-0.001, 3.572, 5.5], [3.093, 8.931, 5.5], [3.705, 10.983, 5.999], [3.705, 0.265, 5.999], [0.61, 5.624, 5.999], [-2.084, 13.793, 5.998], [4.104, 3.075, 5.998], [1.01, 8.434, 5.998], [1.471, 12.734, 5.998], [1.471, 2.016, 5.998], [4.565, 7.375, 5.998], [-0.695, 12.11, 6.777], [5.493, 1.392, 6.777], [2.399, 6.751, 6.777], [2.234, 14.778, 6.777], [2.234, 4.06, 6.777], [-0.86, 9.419, 6.777], [-1.54, 15.982, 6.778], [4.648, 5.263, 6.778], [1.554, 10.622, 6.778], [-0.001, 14.29, 7.635], [-0.001, 3.572, 7.635], [3.093, 8.931, 7.635], [3.094, 12.504, 7.872], [3.094, 1.786, 7.872], [-0.001, 7.145, 7.872], [-2.514, 14.635, 8.521], [3.674, 3.917, 8.521], [0.58, 9.276, 8.521], [0.957, 11.942, 8.521], [0.957, 1.223, 8.521], [4.052, 6.582, 8.521], [-1.539, 10.935, 8.521], [4.649, 0.217, 8.521], [1.555, 5.576, 8.521], [-0.648, 15.706, 9.318], [-0.648, 4.988, 9.318], [2.446, 10.347, 9.318], [-0.902, 13.022, 9.318], [5.286, 2.304, 9.318], [2.192, 7.663, 9.318], [1.549, 14.144, 9.318], [1.549, 3.426, 9.318], [-1.545, 8.785, 9.318], [3.094, 12.505, 10.128], [3.094, 1.786, 10.128], [0.0, 7.146, 10.128], [0.0, 10.718, 10.363], [0.0, 0.0, 10.363], [3.094, 5.359, 10.363], [0.59, 12.833, 11.08], [0.576, 2.106, 11.072], [3.663, 7.469, 11.08], [0.991, 15.518, 11.087], [0.962, 4.812, 11.078], [4.069, 10.162, 11.066], [-1.542, 14.522, 11.087], [4.625, 3.804, 11.069], [1.532, 9.16, 11.073], [2.456, 13.892, 11.856], [2.41, 3.191, 11.826], [-0.677, 8.537, 11.835], [2.22, 11.232, 11.841], [2.227, 0.512, 11.843], [-0.892, 5.876, 11.842], [-1.537, 12.382, 11.835], [4.638, 1.656, 11.84], [1.524, 7.027, 11.838], [0.012, 10.691, 12.647], [0.034, 0.003, 12.68], [3.04, 5.381, 12.649], [0.051, 14.29, 12.863], [-0.032, 3.576, 12.852], [3.07, 8.932, 12.842], [3.71, 11.01, 13.604], [3.705, 0.303, 13.702], [0.542, 5.69, 13.706], [-2.035, 13.743, 13.707], [4.016, 3.052, 13.582], [0.939, 8.368, 13.679], [1.62, 12.699, 13.674], [1.472, 2.016, 13.642], [4.595, 7.389, 13.69], [-0.567, 12.108, 14.263], [5.499, 1.441, 14.337], [2.408, 6.795, 14.308], [2.274, 14.809, 14.337], [2.141, 4.109, 14.306], [-0.946, 9.431, 14.284], [-1.466, 15.919, 14.317], [4.583, 5.251, 14.275], [1.526, 10.542, 14.35], [0.245, 14.153, 15.147], [-0.258, 3.602, 15.13], [3.015, 8.986, 15.13], [0.61, 12.186, 16.553], [0.563, 16.017, 16.531], [0.818, 20.278, 16.55], [1.208, 23.593, 16.286], [3.311, 12.296, 15.601], [3.798, 16.34, 16.595], [4.395, 19.506, 16.737], [3.929, 24.369, 16.213], [2.32, 10.292, 16.837], [2.301, 14.252, 16.778], [2.138, 18.123, 16.769], [2.949, 21.76, 16.328], [5.047, 10.246, 16.564], [4.884, 14.01, 16.744], [6.072, 18.084, 15.457], [-0.89, 22.105, 16.645], [0.611, 10.189, 18.686], [0.624, 14.055, 18.712], [0.494, 18.205, 18.628], [0.787, 22.205, 18.674], [3.783, 10.056, 18.801], [3.683, 14.192, 18.853], [3.778, 18.078, 18.827], [3.727, 22.207, 18.702], [2.297, 12.12, 18.6], [2.098, 16.19, 18.666], [2.276, 20.106, 18.668], [2.295, 24.23, 18.568], [5.139, 12.139, 18.568], [5.327, 16.09, 18.705], [-0.847, 20.312, 18.837], [-0.891, 24.177, 18.546], [0.654, 12.116, 20.805], [0.654, 16.135, 20.805], [0.654, 20.154, 20.805], [0.654, 24.174, 20.805], [3.748, 12.116, 20.805], [3.748, 16.135, 20.805], [3.748, 20.154, 20.805], [3.748, 24.174, 20.805], [2.201, 10.106, 20.805], [2.201, 14.126, 20.805], [2.201, 18.145, 20.805], [2.201, 22.164, 20.805], [5.295, 10.106, 20.805], [5.295, 14.126, 20.805], [5.295, 18.145, 20.805], [-0.894, 22.164, 20.805], [0.654, 10.106, 22.902], [0.654, 14.126, 22.902], [0.654, 18.145, 22.902], [0.654, 22.164, 22.902], [3.748, 10.106, 22.902], [3.748, 14.126, 22.902], [3.748, 18.145, 22.902], [3.748, 22.164, 22.902], [2.201, 12.116, 22.902], [2.201, 16.135, 22.902], [2.201, 20.154, 22.902], [2.201, 24.174, 22.902], [5.295, 12.116, 22.902], [5.295, 16.135, 22.902], [-0.894, 20.154, 22.902], [-0.894, 24.174, 22.902]]}, "structure_relaxed_by_DFT": {"cell_angstrom": [[6.188, 0.0, 0.0], [-3.094, 16.077, 0.0], [0.0, 0.0, 28.402]], "elements": ["Co", "Co", "Co", "Si", "Si", "Si", "Si", "Si", "Si", "Si", "Si", "Si", "Co", "Co", "Co", "Co", "Co", "Co", "Co", "Co", "Co", "Si", "Si", "Si", "Co", "Co", "Co", "Si", "Si", "Si", "Si", "Si", "Si", "Si", "Si", "Si", "Co", "Co", "Co", "Co", "Co", "Co", "Co", "Co", "Co", "Si", "Si", "Si", "Co", "Co", "Co", "Si", "Si", "Si", "Si", "Si", "Si", "Si", "Si", "Si", "Co", "Co", "Co", "Co", "Co", "Co", "Co", "Co", "Co", "Si", "Si", "Si", "Co", "Co", "Co", "Si", "Si", "Si", "Si", "Si", "Si", "Si", "Si", "Si", "Co", "Co", "Co", "Co", "Co", "Co", "Co", "Co", "Co", "Si", "Si", "Si", "Pd", "Pd", "Pd", "Pd", "Pd", "Pd", "Pd", "Pd", "Cu", "Cu", "Cu", "Cu", "Cu", "Cu", "Cu", "Cu", "Pd", "Pd", "Pd", "Pd", "Pd", "Pd", "Pd", "Pd", "Cu", "Cu", "Cu", "Cu", "Cu", "Cu", "Cu", "Cu", "Pd", "Pd", "Pd", "Pd", "Pd", "Pd", "Pd", "Pd", "Cu", "Cu", "Cu", "Cu", "Cu", "Cu", "Cu", "Cu", "Pd", "Pd", "Pd", "Pd", "Pd", "Pd", "Pd", "Pd", "Cu", "Cu", "Cu", "Cu", "Cu", "Cu", "Cu", "Cu"], "positions_angstrom": [[-0.001, 14.29, 5.5], [-0.001, 3.572, 5.5], [3.093, 8.931, 5.5], [3.705, 10.983, 5.999], [3.705, 0.265, 5.999], [0.61, 5.624, 5.999], [-2.084, 13.793, 5.998], [4.104, 3.075, 5.998], [1.01, 8.434, 5.998], [1.471, 12.734, 5.998], [1.471, 2.016, 5.998], [4.565, 7.375, 5.998], [-0.695, 12.11, 6.777], [5.493, 1.392, 6.777], [2.399, 6.751, 6.777], [2.234, 14.778, 6.777], [2.234, 4.06, 6.777], [-0.86, 9.419, 6.777], [-1.54, 15.982, 6.778], [4.648, 5.263, 6.778], [1.554, 10.622, 6.778], [-0.001, 14.29, 7.635], [-0.001, 3.572, 7.635], [3.093, 8.931, 7.635], [3.094, 12.504, 7.872], [3.094, 1.786, 7.872], [-0.001, 7.145, 7.872], [-2.514, 14.635, 8.521], [3.674, 3.917, 8.521], [0.58, 9.276, 8.521], [0.957, 11.942, 8.521], [0.957, 1.223, 8.521], [4.052, 6.582, 8.521], [-1.539, 10.935, 8.521], [4.649, 0.217, 8.521], [1.555, 5.576, 8.521], [-0.648, 15.706, 9.318], [-0.648, 4.988, 9.318], [2.446, 10.347, 9.318], [-0.902, 13.022, 9.318], [5.286, 2.304, 9.318], [2.192, 7.663, 9.318], [1.549, 14.144, 9.318], [1.549, 3.426, 9.318], [-1.545, 8.785, 9.318], [3.094, 12.505, 10.128], [3.094, 1.786, 10.128], [0.0, 7.146, 10.128], [0.0, 10.718, 10.363], [0.0, 0.0, 10.363], [3.094, 5.359, 10.363], [0.596, 12.827, 11.077], [0.579, 2.103, 11.068], [3.667, 7.467, 11.071], [0.992, 15.522, 11.08], [0.963, 4.82, 11.072], [4.07, 10.171, 11.059], [-1.547, 14.522, 11.082], [4.62, 3.803, 11.064], [1.529, 9.16, 11.064], [2.46, 13.897, 11.862], [2.412, 3.201, 11.826], [-0.673, 8.545, 11.838], [2.218, 11.23, 11.854], [2.225, 0.512, 11.846], [-0.895, 5.877, 11.853], [-1.534, 12.378, 11.843], [4.642, 1.654, 11.847], [1.524, 7.027, 11.848], [0.013, 10.692, 12.639], [0.031, 0.008, 12.658], [3.046, 5.387, 12.63], [0.048, 14.29, 12.861], [-0.031, 3.578, 12.861], [3.07, 8.931, 12.84], [3.712, 10.998, 13.6], [3.715, 0.297, 13.681], [0.545, 5.673, 13.688], [-2.032, 13.749, 13.682], [4.016, 3.055, 13.571], [0.95, 8.39, 13.658], [1.61, 12.7, 13.66], [1.477, 2.03, 13.625], [4.577, 7.398, 13.661], [-0.58, 12.105, 14.259], [5.508, 1.439, 14.331], [2.392, 6.795, 14.304], [2.286, 14.808, 14.326], [2.166, 4.124, 14.302], [-0.938, 9.427, 14.286], [-1.476, 15.943, 14.296], [4.576, 5.272, 14.274], [1.526, 10.547, 14.36], [0.249, 14.155, 15.137], [-0.287, 3.604, 15.127], [3.008, 8.969, 15.129], [0.631, 12.166, 16.51], [0.54, 15.999, 16.521], [0.835, 20.259, 16.516], [1.206, 23.566, 16.247], [3.306, 12.286, 15.58], [3.792, 16.284, 16.558], [4.385, 19.522, 16.693], [3.909, 24.364, 16.199], [2.325, 10.276, 16.804], [2.298, 14.238, 16.727], [2.154, 18.09, 16.737], [2.972, 21.775, 16.276], [5.021, 10.27, 16.519], [4.899, 13.951, 16.724], [6.068, 18.074, 15.449], [-0.878, 22.085, 16.608], [0.606, 10.166, 18.611], [0.628, 14.064, 18.645], [0.482, 18.205, 18.553], [0.79, 22.19, 18.605], [3.781, 10.065, 18.739], [3.678, 14.193, 18.78], [3.782, 18.077, 18.753], [3.719, 22.218, 18.633], [2.284, 12.117, 18.554], [2.103, 16.195, 18.617], [2.278, 20.098, 18.61], [2.264, 24.23, 18.523], [5.168, 12.139, 18.543], [5.318, 16.09, 18.659], [-0.846, 20.316, 18.774], [-0.871, 24.166, 18.486], [0.653, 12.114, 20.72], [0.653, 16.134, 20.72], [0.653, 20.153, 20.72], [0.653, 24.172, 20.72], [3.747, 12.114, 20.72], [3.747, 16.134, 20.72], [3.747, 20.153, 20.72], [3.747, 24.172, 20.72], [2.2, 10.105, 20.72], [2.2, 14.124, 20.72], [2.2, 18.143, 20.72], [2.2, 22.162, 20.72], [5.294, 10.105, 20.72], [5.294, 14.124, 20.72], [5.294, 18.143, 20.72], [-0.894, 22.162, 20.72], [0.653, 10.105, 22.818], [0.653, 14.124, 22.818], [0.653, 18.143, 22.818], [0.653, 22.162, 22.818], [3.747, 10.105, 22.818], [3.747, 14.124, 22.818], [3.747, 18.143, 22.818], [3.747, 22.162, 22.818], [2.2, 12.114, 22.818], [2.2, 16.134, 22.818], [2.2, 20.153, 22.818], [2.2, 24.172, 22.818], [5.294, 12.114, 22.818], [5.294, 16.134, 22.818], [-0.894, 20.153, 22.818], [-0.894, 24.172, 22.818]]}, "notes_on_the_results": {"warnings": ["By PET-MAD's energies of known phases, these two would react, by 0.06 eV an atom. This is their contact before any new phase has grown."]}, "run_times": ["search of a film's placings with PET-MAD (160 atoms): 246 s on 16 vCPUs (AMD EPYC).", "r²SCAN+rVV10 relaxation of a slab, 5 runs (64 to 160 atoms): 117 to 2,461 s each on 16 vCPUs (Intel Xeon)."]}